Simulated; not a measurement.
{"formula": "Zr3Pt3Sb4", "space_group": "I-43d", "property": "effective masses", "method": {"name": "r²SCAN without spin–orbit coupling or phonons, as the bare bands' conductivity masses, averaged over each edge's carriers at 300 K", "program": "The DFT code and BoltzTraP2 26.3.1", "known_error": "In our tests against HSE06 with spin–orbit coupling, r²SCAN's mean masses were 8% off for the electrons of 12 semiconductors and 13% off for the holes of nine, which were mostly too light."}, "notes": ["The distance to the next band is the least at one k-point, among the states within 0.1 eV of the edge.", "Spin–orbit coupling on its heavy atoms can change the masses markedly.", "Coordinates of k are in the reciprocal axes of the conventional cell."], "caution": "The crystal's structure or ground state is in some doubt; see the notes after the results.", "values": {"electron_mass_mₑ": 0.62, "electron_density_of_states_mass_mₑ": 1.1, "effective_density_of_conduction_states_at_300_K_per_cm3": 2.7e+19, "conduction_bottom_at": "Γ", "distance_to_the_next_conduction_band_eV": 0.0, "hole_mass_mₑ": 1.5, "hole_density_of_states_mass_mₑ": 9.8, "effective_density_of_valence_states_at_300_K_per_cm3": 7.7e+20, "valence_top_at": "near k = (0.43, 0.43, 0)", "distance_to_the_next_valence_band_eV": 0.0}, "structure": {"cell": {"a": 9.447}, "sites": [["Zr", "12a", 0.375, 0, 0.25], ["Pt", "12b", 0.875, 0, 0.25], ["Sb", "16c", 0.0903, 0.0903, 0.0903]], "relaxed_in": "r²SCAN", "starting_structure": "a calculated one from the Materials Project"}, "ground_state": {"method": "r²SCAN", "program": "dft", "energy_above_hull_meV_per_atom": 64, "magnetic_order": "none"}, "notes_on_the_results": {"notes": ["Two bands meet at the conduction bottom, to within 5 meV.", "The remaining notes are on the crystal's structure and ground state.", "Without spin–orbit coupling, a narrow gap in r²SCAN of a compound of Sb, Te, Hg or Tl can be too wide as well as too narrow."]}, "run_times": {"this_property": ["r²SCAN single point with band energies, 2 runs (20 atoms, 4×4×4 k-mesh): 21 s (bands at 1 k-point) and 30 s (bands at 10 k-points) on 4 vCPUs (Intel Xeon).", "r²SCAN single point with band energies, 5 runs (20 atoms, 4×4×4 k-mesh): from 71 s (bands at 252 k-points) to 3.6 min (bands at 320 k-points) on 16 vCPUs, summing to 11 min.", "BoltzTraP2, band interpolation and Boltzmann transport (20 atoms, 9 bands, 508 irreducible k-points): 9 s on 4 vCPUs (Intel Xeon).", "Together these used 3.0 vCPU-hours."]}}